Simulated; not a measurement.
{"formula": "CuFeF6", "space_group": "R-3", "property": "relaxed structure and formation energy", "method": {"name": "r²SCAN+U (U = 3 eV on Cu and 2.5 eV on Fe)", "program": "dft", "known_error": "On oxides, oxysalts and halides of mono- and divalent Cu in our tests, each left out of the fit of its elements' energies, it missed measured formation enthalpies by 0.02 eV per atom on average. Its competing phases and elements may have used one too. Put on one zero, their energies agreed within 0.13 meV per atom in nine of ten, but about one magnetic run in fifty ended in another state."}, "notes": ["A learned potential took the relaxation's first steps, and DFT finished it. No distortion of lower symmetry was looked for, except any that an order of spins or orbitals brings, so the crystal may be unstable against one.", "The hull is built from a list of measured and predicted phases of these elements, in the same method. Most of those were relaxed by a learned potential and then loosely by DFT, which in a few left the potential's cell as it was.", "The energies of the metals with a U, and of O₂, F₂ and Cl₂, each have a shift that is fitted to measured formation enthalpies.", "In our tests on fluorides of Cr and Co, the method favoured the metal's higher valence by about 0.2 eV per metal atom, which bears on the energy above the hull.", "The formation energy is relative to Cu's fitted energy, Fe's fitted energy and F₂'s fitted energy.", "In our tests on five chlorides and bromides, the gap in r²SCAN with a U was up to 1.5 eV too narrow. We have tested no fluoride, whose gap may be several eV too narrow.", "r²SCAN+U can choose the wrong magnetic order, or give one to a crystal that really has none.", "Where Cu is beyond divalent, the gap and the moments can be false: r²SCAN with a U gave both to LaCuO₃, whose films are paramagnetic metals (Wang et al., arXiv:2504.07369, 2025)."], "structure": {"cell": {"a": 4.989, "c": 13.208}, "sites": [["Cu", "3a", 0, 0, 0], ["Fe", "3b", 0, 0, 0.5], ["F", "18f", 0.0037, 0.3858, 0.7494]], "relaxed_in": "r²SCAN+U (U = 3 eV on Cu and 2.5 eV on Fe)", "before_relaxation": {"source": "a calculated one from the Alexandria database", "space_group": "R-3", "cell": {"a": 4.992, "c": 13.433}, "sites": [["Cu", "3a", 0, 0, 0], ["Fe", "3b", 0, 0, 0.5], ["F", "18f", 0.0049, 0.3662, 0.7497]]}}, "values": {"formation_energy_eV_per_atom": -2.114, "energy_above_hull_meV_per_atom": 0, "band_gap_eV": 1.79, "gap_is_direct": false, "least_direct_gap_eV": 1.9, "density_g_per_cm3": 4.08, "volume_Å3_per_atom": 11.86, "magnetic_order": "ferrimagnetic", "kind_of_order_is_decided_in_this_method": true, "net_moment_μB_per_formula_unit": 3.0, "dimensions_of_bonding": 3, "is_polar": false, "nearest_neighbours_Å": {"Cu–F": 1.89, "Fe–F": 1.92}, "neighbours": {"Cu": "6 F at 1.89 Å [CuF₆ octahedron]", "Fe": "6 F at 1.92 Å [FeF₆ octahedron]", "F": "1 Cu at 1.89 Å and 1 Fe at 1.92 Å (Cu–F–Fe 145°)"}, "shortest_distances_of_other_pairs_Å": {"Cu–Fe": 3.63}, "lowest_mixture_of_other_formulas": [{"formula": "CuF3", "space_group": "R-3c", "share_of_atoms": 0.5, "formation_energy_eV_per_atom": -1.573, "structure_is_from": "our own calculations"}, {"formula": "FeF3", "space_group": "R-3c", "share_of_atoms": 0.5, "formation_energy_eV_per_atom": -2.638, "structure_is_from": "the Materials Project"}], "energy_above_that_mixture_meV_per_atom": -8}, "notes_on_the_results": {"notes": ["Another structure of this formula, one from Alexandria in space group Fm-3m, lies 21 meV per atom above the crystal.", "The relaxed crystal is itself among the listed phases, one from our own calculations.", "Occupations of the d shells' natural orbitals, out of 1 for each spin, with U = 3 eV on Cu and 2.5 eV on Fe: Cu, majority 0.99 × 5 and minority 0.99 × 3, 0.42 × 2; Fe, majority 0.99 × 3, 0.97 × 2 and minority 0.20 × 2, 0.09, 0.08 × 2.", "The band gap is indirect, from the zone-boundary point k = (0.5, 0, 0.5) to a point near k = (0.41, −0.4, 0.88). Both edges of the gap belong to the majority spin. The least direct gap within one spin lies at the zone-boundary point k = (0.5, 0, 0.5). Here k is in the reciprocal axes of the conventional cell."]}, "run_times": {"relaxation_and_ground_state": ["The learned potential PET-OMat, first guess at the structure, which DFT may not use (8 atoms): 8 s on 4 vCPUs (AMD EPYC).", "r²SCAN+U single point, 9 runs: from 4 s (8 atoms, 100 k-points, spin-polarised, light settings) to 10 s (8 atoms, 432 k-points, spin-polarised) on 4 vCPUs (AMD EPYC), summing to 67 s.", "r²SCAN+U single point, 3 runs (16 atoms, 64 k-points, spin-polarised, light settings): 7 to 12 s each on 16 vCPUs (AMD EPYC), summing to 26 s.", "r²SCAN+U relaxation (8 atoms, 6×6×6 k-mesh, spin-polarised, 7 steps): 12 s on 16 vCPUs (AMD EPYC).", "r²SCAN+U relaxation (8 atoms, 100 k-points, spin-polarised, 7 steps): 14 s on 4 vCPUs (AMD EPYC).", "r²SCAN+U single point with band energies, 2 runs (8 atoms, 432 k-points, spin-polarised): 10 s (bands at 42 k-points) and 13 s (bands at 148 k-points) on 16 vCPUs (AMD EPYC).", "r²SCAN+U single point with band energies (8 atoms, 432 k-points, bands at 15 k-points, spin-polarised): 14 s on 4 vCPUs (AMD EPYC).", "Together these used 23 vCPU-minutes."]}}